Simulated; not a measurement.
{"formula": "Pd8SiTe2", "space_group": "C2/m", "property": "orbital make-up of the electronic states", "method": {"name": "r²SCAN, with Löwdin's projections of the states", "program": "our DFT code", "known_error": "In our tests on 61 crystals, our DFT code and VASP agreed within 0.05 eV on a centre and 1 point on a share nine times in ten, but another choice of orbitals often changes a share by 10 to 60% of itself, and typically moves a centre by 0.1 eV, or by 0.3 for an early metal's d and 0.7 for a metal's p."}, "notes": ["Our DFT code projects the states on free atoms' orbitals, made orthogonal by Löwdin's method, and our own script averages over energy, so counts and shares are approximate.", "A shell's centre is the mean energy of the middle 80% of its filled states, over all its element's atoms, and its marks are the means around their 10% and 90% points. Its count includes its share of the bonds, so a formally empty shell has one too.", "Energies are from the Fermi level, and states are counted down to −12 eV, or −17 for Si 3p, Te 5s and Te 5p. A shell may have gaps between its marks, so its centre is a mean and needn't be a level. Weight in a distant band can pull a mark far out, and the centre too.", "Densities of states are of both spins, and are converged to about 5%, except beside narrow peaks and in dips. Those at the Fermi level are averaged over about 0.1 eV, so beside a steep edge they take in its tail.", "The rest of the states lies in shells that aren't named, such as most elements' outer s, or in no orbital, as between the atoms. Most metals' empty p shells aren't projected on, so their neighbours' counts and shares take in part of that weight.", "These states are calculated without spin–orbit coupling, which would split Te 5p."], "values": {"filled_shells": {"Pd 4d": {"electrons_per_atom": 9.3, "centre_eV": -3.03, "lower_mark_eV": -5.2, "upper_mark_eV": -1.3}, "Si 3p": {"electrons_per_atom": 2.7, "centre_eV": -4.41, "lower_mark_eV": -6.3, "upper_mark_eV": -1.0}, "Te 5s": {"electrons_per_atom": 1.7, "centre_eV": -12.81, "lower_mark_eV": -13.5, "upper_mark_eV": -5.3}, "Te 5p": {"electrons_per_atom": 4.0, "centre_eV": -5.13, "lower_mark_eV": -6.8, "upper_mark_eV": -0.9}}, "states_at_the_fermi_level_per_eV_per_atom": 0.34, "mean_states_per_eV_per_atom_in_ranges_from_the_fermi_level": {"−1.5 to 0 eV": 0.74, "−0.3 to 0 eV": 0.37, "0 to 0.3 eV": 0.32, "0 to 1.5 eV": 0.34}, "shares_at_the_fermi_level_percent": {"Pd 4d": 53, "Te 5p": 25, "Si 3p": 7, "Te 5s": 3, "the rest": 12}, "states_at_the_fermi_level_per_eV_per_atom_of_its_element": {"Pd 4d": 0.25, "Si 3p": 0.26, "Te 5s": 0.049, "Te 5p": 0.46}}, "structure": {"cell": {"a": 14.302, "b": 4.23, "c": 6.536, "beta": 113.44}, "sites": [["Pd", "4i", 0.0818, 0, 0.4139], ["Pd", "4i", 0.1643, 0, 0.9475], ["Pd", "4i", 0.3122, 0, 0.7223], ["Pd", "4i", 0.4708, 0, 0.1713], ["Si", "2a", 0, 0, 0], ["Te", "4i", 0.3282, 0, 0.3314]], "relaxed_in": "r²SCAN", "starting_structure": "a calculated one from the Alexandria database"}, "ground_state": {"method": "r²SCAN", "program": "our DFT code", "energy_above_hull_meV_per_atom": 43, "magnetic_order": "none"}, "notes_on_the_results": {"notes": ["Within 1.5 eV of the Fermi level the density of states, per eV and atom and averaged over about 0.1 eV, is highest (1.66) at the lower end of that range. Within 1.5 eV of the Fermi level it is lowest (0.24) at +1.40 eV."]}, "run_times": {"this_property": ["Our DFT code, r²SCAN single point with density of states (11 atoms, 486 k-points, 2,816-point k-mesh for the density of states): 86 s on 16 vCPUs (Intel Xeon)."]}}